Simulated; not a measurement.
{"formula": "K2Np2O7", "space_group": "Imma", "property": "orbital make-up of the electronic states", "method": {"name": "r²SCAN+U (U = 1 eV on Np), with Löwdin's projections of the states", "program": "dft", "known_error": "We haven't tested it with a U on an f shell, and without a U another choice of orbitals often changes a share by 10 to 60% of itself, and typically moves a centre by 0.1 eV, or by 0.3 for an early metal's d and 0.7 for a metal's p."}, "notes": ["The DFT code projects the states on free atoms' orbitals, made orthogonal by Löwdin's method, and our own script averages over energy, so counts and shares are approximate.", "A shell's centre is the mean energy of the middle 80% of its filled states, over all its element's atoms, and its marks are the means around their 10% and 90% points. Its count includes its share of the bonds, so a formally empty shell has one too.", "What a shell has below the lowest energy that is counted, as in the 2s bands of N, O and F, is left out, so its count can be short.", "Energies are from the valence-band top, and states are counted down to −12 eV, or −17 for K 3p. A shell may have gaps between its marks, so its centre is a mean and needn't be a level. Weight in a distant band can pull a mark far out, and the centre too.", "The U lowers the filled states of the shell that it acts on and raises the empty ones, so these figures depend on its size.", "In reality the 5f states of Np are much changed by spin–orbit coupling and by correlation, which are left out, so their figures are only a rough guide.", "The shares of the highest filled and the lowest empty state are means over any states that are degenerate with them. Those within 0.3 eV can differ, since a flatter band nearby can outweigh that state.", "The rest of the states lies in shells that aren't named, such as most elements' outer s, or in no orbital, as between the atoms. Most metals' empty p shells aren't projected on, so their neighbours' counts and shares take in part of that weight.", "The d shell of Np is wide enough to take in part of the neighbours' states, so its weight in the filled states can be too high.", "The remaining notes are on the crystal's structure and ground state.", "The ground state's moments on neptunium are the spins alone, without the orbital moments that spin–orbit coupling brings. The real moments on neptunium, and their order, may be quite different, or they may vanish.", "With spin–orbit coupling a gap in r²SCAN+U is usually too narrow, so it needn't be nearer the real one than the gap without.", "r²SCAN+U can choose the wrong magnetic order, or give one to a crystal that really has none."], "caution": "The crystal's structure or ground state is in some doubt; see the notes after the results.", "values": {"filled_shells": {"K 3p": {"electrons_per_atom": 6.0, "centre_eV": -11.55, "lower_mark_eV": -11.9, "upper_mark_eV": -11.2}, "Np 6d": {"electrons_per_atom": 1.6, "centre_eV": -3.16, "lower_mark_eV": -3.9, "upper_mark_eV": -1.9}, "Np 5f": {"electrons_per_atom": 3.6, "centre_eV": -1.37, "lower_mark_eV": -2.8, "upper_mark_eV": -0.2}, "O 2p": {"electrons_per_atom": 4.5, "centre_eV": -2.12, "lower_mark_eV": -3.6, "upper_mark_eV": -0.5}}, "shares_within_0.3_eV_of_the_valence_band_top_percent": {"Np 5f": 58, "O 2p": 38, "the rest": 4}, "shares_within_0.3_eV_of_the_conduction_band_bottom_percent": {"Np 5f": 92, "O 2p": 6, "Np 6d": 1, "the rest": 2}, "shares_of_the_highest_filled_state_percent": {"O 2p": 71, "Np 5f": 19, "the rest": 10}, "shares_of_the_lowest_empty_state_percent": {"Np 5f": 97, "O 2p": 2, "the rest": 1}}, "structure": {"cell": {"a": 8.068, "b": 11.083, "c": 8.152}, "sites": [["K", "4a", 0, 0, 0], ["K", "4c", 0.25, 0.25, 0.25], ["Np", "4b", 0, 0, 0.5], ["Np", "4d", 0.25, 0.25, 0.75], ["O", "4e", 0, 0.25, 0.8302], ["O", "8h", 0, 0.0802, 0.3028], ["O", "16j", 0.2018, 0.1216, 0.5782]], "relaxed_in": "r²SCAN+U (U = 1 eV on Np)", "starting_structure": "a calculated one from the Alexandria database"}, "ground_state": {"method": "r²SCAN+U", "program": "dft", "energy_above_hull_meV_per_atom": 0, "magnetic_order": "ferrimagnetic"}, "notes_on_the_results": {"notes": ["The highest energy at which K 3p holds most of the states is −11.02 eV, and the next band begins 6.65 eV above that.", "The remaining notes are on the crystal's structure and ground state.", "The electrons with a U may settle in several states, and this is the lowest that a search found in this cell."]}, "run_times": {"this_property": ["r²SCAN+U single point with density of states (22 atoms, 5×5×5 k-mesh, 10×10×10 k-mesh for the density of states, spin-polarised): 3.0 min on 16 vCPUs (Intel Xeon)."]}}